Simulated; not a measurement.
{"formula": "IrPTe", "space_group": "P2_13", "property": "Seebeck coefficient against doping and temperature", "of": {"carriers": "electrons"}, "method": {"name": "Boltzmann equation at a constant relaxation time, on HSE06's bands with spin–orbit coupling, as our own script fitted them to its levels and r²SCAN's", "program": "The DFT code and BoltzTraP2 26.3.1", "known_error": "In our only tests with gaps over 1 eV in r²SCAN, on three oxides and TiCoSb, whose gaps reach 2.2 eV, it fell short of all 14 measured coefficients, typically by a third."}, "notes": ["BoltzTraP2 interpolated the bands from 219 k-points that symmetry leaves distinct, and misses further points near the edges by about 2 meV.", "Each mass is that of one parabolic band with as many electrons and the same conductivity or Seebeck coefficient.", "While one sign of carrier conducts, the coefficient depends on how the relaxation time changes with energy, and not on its length. The second set of values has scattering in proportion to the density of states, which in doped crystals missed measurements by more, nearly always falling short, and sometimes had the wrong sign.", "Doping only moves the Fermi level in the static crystal's bands, which is crude at 10²¹ per cm³. Phonon drag and polarons are left out, and whether the crystal can be so doped or so heated isn't calculated."], "caution": "Some of these results are doubtful; see the notes after them.", "structure": {"cell": {"a": 6.063}, "sites": [["Ir", "4a", 0.2702, 0.2702, 0.2702], ["P", "4a", 0.8686, 0.8686, 0.8686], ["Te", "4a", 0.6295, 0.6295, 0.6295]], "relaxed_in": "r²SCAN", "starting_structure": "a calculated one from the Alexandria database"}, "values": {"net_doping_per_cm3": [1e+18, 1e+19, 1e+20, 1e+21], "seebeck_coefficient_microvolt_per_K": {"300 K": [-437, -244, -88, -29], "600 K": [-531, -335, -155, -59], "900 K": [-592, -396, -210, -92]}, "seebeck_coefficient_with_scattering_by_density_of_states_microvolt_per_K": {"300 K": [-384, -194, -51, -5], "600 K": [-472, -276, -100, -9], "900 K": [-524, -327, -141, -17]}, "conductivity_over_relaxation_time_1e18_per_ohm_m_s": {"300 K": [0.041, 0.41, 3.7, 24], "600 K": [0.037, 0.37, 3.5, 24], "900 K": [0.034, 0.33, 3.2, 23]}, "undoped_seebeck_coefficient_microvolt_per_K": {"900 K": 304}, "undoped_seebeck_coefficient_with_scattering_by_density_of_states_microvolt_per_K": {"900 K": -190}, "undoped_conductivity_over_relaxation_time_1e18_per_ohm_m_s": {"900 K": 0.0011}, "undoped_carriers_of_each_sign_per_cm3": {"900 K": 1.2e+16}, "fermi_level_above_the_conduction_band_bottom_eV": {"300 K": [-0.07, 0.0, 0.11, 0.41], "600 K": [-0.19, -0.07, 0.08, 0.4], "900 K": [-0.34, -0.16, 0.04, 0.37]}, "conductivity_mass_in_electron_masses": {"300 K": [0.69, 0.69, 0.75, 1.2], "600 K": [0.75, 0.76, 0.81, 1.2], "900 K": [0.84, 0.84, 0.89, 1.2]}, "seebeck_mass_in_electron_masses": {"300 K": [0.64, 0.65, 0.67, 0.97], "600 K": [0.67, 0.67, 0.69, 1.0], "900 K": [0.72, 0.72, 0.75, 1.1]}, "highest_power_factor_over_relaxation_time_1e10_W_per_m_K2_s": {"300 K": 3.1, "600 K": 8.4, "900 K": 20}, "doping_at_that_power_factor_per_cm3": {"300 K": 4e+19, "600 K": 1e+20, "900 K": 1e+21}, "seebeck_coefficient_at_that_power_factor_microvolt_per_K": {"300 K": -134, "600 K": -136, "900 K": -92}, "with_a_coefficient_of_at_least_100_microvolt_per_K": {"highest_power_factor_over_relaxation_time_1e10_W_per_m_K2_s": {"900 K": 18}, "doping_at_that_power_factor_per_cm3": {"900 K": 7e+20}, "seebeck_coefficient_at_that_power_factor_microvolt_per_K": {"900 K": -101}}, "gap_of_these_bands_eV": 1.45}, "ground_state": {"method": "r²SCAN", "program": "dft", "energy_above_hull_meV_per_atom": 7, "magnetic_order": "none"}, "notes_on_the_results": {"notes": ["The bands are r²SCAN's, corrected by a fit to HSE06's own levels at 34 k-points. Near the edges the fit misses a point that is left out of it by about 2 meV, on average.", "The bands have a gap of 1.45 eV, against a gap of 1.03 eV in r²SCAN with spin–orbit coupling.", "Within 0.3 eV of their bottom, the conduction bands have minima at Γ (one valley).", "The undoped values hang on the gap, and the coefficient above all on the assumption that electrons and holes have the same relaxation time. At 900 K the two sets disagree even in its sign, so the bands alone don't settle it. At 900 K they hold only for a perfect crystal, since a real one's defects can outnumber so few carriers. At 300 and 600 K the gap is too wide for the sums to give them.", "The highest power factor is sought among the dopings of 10¹⁷ to 10²¹ per cm³ that give the coefficient the carriers' own sign, and leave the Fermi level within 0.5 eV of the gap. At 900 K it is still rising at one of those limits. At 900 K its coefficient is under 100 μV/K in size, so the carriers' own conduction of heat would leave a poor thermoelectric.", "The remaining notes are on the crystal's structure and ground state.", "Learned potentials relaxed some other structures of this formula and put them higher, and DFT didn't calculate them, so one may still be lower.", "Without spin–orbit coupling, a narrow gap in r²SCAN of a compound of Sb, Te, Hg or Tl can be too wide as well as too narrow."]}, "run_times": {"this_property": ["r²SCAN+SOC single point with band energies, 6 runs (12 atoms, 54 k-points): from 14 s (bands at 12 k-points) to 64 s (bands at 97 k-points) on 16 vCPUs (Intel Xeon), summing to 3.7 min.", "r²SCAN+SOC single point with band energies (12 atoms, 54 k-points, bands at 4 k-points): 16 s on 4 vCPUs (AMD EPYC).", "Gaussian-process model of a hybrid's correction to the bands, 3 runs: 2 s each on 4 vCPUs (AMD EPYC), summing to 6 s.", "HSE06+SOC single point with band energies, 3 runs (12 atoms, 3×3×3 k-mesh, light settings): from 3.0 min (bands at 9 k-points) to 6.4 min (bands at 12 k-points) on 16 vCPUs (Intel Xeon), summing to 14 min.", "BoltzTraP2, band interpolation and Boltzmann transport (12 atoms, 18 bands, 219 irreducible k-points): 6 s on 4 vCPUs (AMD EPYC).", "BoltzTraP2, band interpolation and search for valleys (12 atoms, 18 bands, 219 irreducible k-points): 3 s on 4 vCPUs (AMD EPYC).", "Together these used 4.8 vCPU-hours."]}}